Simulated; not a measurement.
{"formula": "Zr3IrAu2Zn3", "space_group": "P-62m", "property": "optical response and colour of a metal", "method": {"name": "r²SCAN", "program": "dft", "known_error": "In our tests on 21 metals, its reflectance near 633 nm missed the measured one by 4 percentage points in the median, but by 19 to 28 in copper, TiN and AuAl₂, and in an earlier test by 38 in VN."}, "notes": ["The spectrum is that of independent particles, without local fields or spin–orbit coupling. The free electrons' damping isn't calculated, but taken as 0.1 eV. The transitions between bands are smeared by 0.1 eV, and their lifetimes, which would smooth peaks and dips, are left out.", "A reflectance is a flat surface's at normal incidence, and the colour is that of its mirror reflection in daylight. They and ε are means over polarisations. The film is free-standing and has that mean ε, and the sunlight is AM1.5G. The sphere is far smaller than the wavelength, and a value for a range is a mean over photon energy.", "r²SCAN puts the filled d bands of Au too high, so any transitions from them begin too low, in a true metal by some tenths of an eV.", "The lowest plasmon is taken as the first energy at which ε₁ rises through zero with an ε₂ under 2, or under 5 if that zero is sharp. The strongest peak of energy loss can lie far higher. Over 8 eV ε₁ often grazes zero, so the plasmon can be many eV wide, and another zero could have counted. Its energy hasn't been tested against measurement."], "structure": {"cell": {"a": 7.49, "c": 3.252}, "sites": [["Zr", "3f", 0.3684, 0, 0], ["Ir", "1a", 0, 0, 0], ["Au", "2d", "1/3", "2/3", 0.5], ["Zn", "3g", 0.717, 0, 0.5]], "relaxed_in": "r²SCAN", "starting_structure": "a calculated one from the Open Quantum Materials Database"}, "values": {"unscreened_plasma_energy_of_free_electrons_eV": 3.11, "least_unscreened_plasma_energy_over_polarisations_eV": 2.34, "polarisation_of_plasmon_and_onset": "along c", "lowest_plasmon_eV": 13.91, "interband_onset_eV": null, "reflectance_percent": {"450 nm": 50, "550 nm": 51, "633 nm": 48, "650 nm": 47}, "permittivity_at_633_nm": {"ε1": 11, "ε2": 20}, "interband_ε2": {"0.5 eV": 86, "0.75 eV": 44, "1 eV": 27, "1.25 eV": 16, "1.5 eV": 15, "2 eV": 21, "3 eV": 16, "5 eV": 8.9}, "colour_CIELAB": {"L*": 77, "a*": -1, "b*": 1, "C*": 2}, "sunlight_absorbed_by_an_opaque_piece_percent": 46, "daylight_through_a_10_nm_film_percent": 21, "width_of_hyperbolic_range_eV": 0.0, "absorption_of_a_small_sphere_in_water_um2_per_um3": {"400 to 700 nm": 12, "700 to 1350 nm": 6.6}, "mean_interband_ε2_from_800_to_2500_nm": 34}, "ground_state": {"method": "r²SCAN", "program": "dft", "energy_above_hull_meV_per_atom": 78, "magnetic_order": "none"}, "notes_on_the_results": {"notes": ["The free electrons' plasma energy is 3.11 eV (2.3 across c and 4.2 along c). The plasmon is given for light polarised along c, where the crystal conducts best. That polarisation's ε₁ first rises through zero at 1.49 eV, but with an ε₂ of 20 that is too damped to count as a plasmon. The lowest zero that is sharp, or has little loss, is the plasmon at 13.91 eV.", "Up to 8 eV, the mean ε₂ of the transitions between bands has a local peak of 23 at 2.1 eV. For light polarised along c, the ε₂ of the transitions between bands is already over 1 at 0.3 eV, the lowest energy that is looked at, so no onset is given. A clear window, in which it stays under 1 just above the plasmon, is looked for only where the plasmon lies under 5 eV.", "Between 0.5 and 5 eV, a small sphere of it in water absorbs with its most prominent peak at 1.25 eV, where its cross-section for each volume is 8.0 μm² per μm³ and ε is 0.55 + 14i for the polarisation that absorbs most. By 5 eV that cross-section has risen further, to 51. The sphere's plasmon needs ε₁ near −3.5 and a small ε₂.", "From 4.64 eV to 5.95 eV, ε₁ is negative for one polarisation and positive for another, and that is the widest of several such stretches. But to count as hyperbolic it has to be larger in size than ε₂ in both, and no such range is 0.05 eV wide. Within that stretch it comes nearest at 4.92 eV, where ε is 1.8 + 8.8i across c and −3.8 + 9.5i along c."]}, "run_times": {"this_property": ["r²SCAN single point with independent-particle optics (9 atoms, 468 k-points, 132 bands, k·p interpolation between the k-points): 1.7 min on 4 vCPUs (Intel Xeon)."]}}